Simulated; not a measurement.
{"material": "amorphous Si₆₄Al₃₆ oxynitride with 52% N", "nominal_atomic_percent": {"Al": 14.73, "N": 30.73, "O": 28.36, "Si": 26.18}, "how_its_cells_were_made": "The learned potential PET-MAD-S 1.6 cooled 6 melts of about 100 atoms (starting temperature 3700 to 4100 K) at 82 to 91 K/ps, with its pressure corrected to DFT's, to 45% of their starting temperature, and then to 300 K in a few ps. VASP, in r²SCAN+rVV10 without spin, then relaxed each glass's atoms and volume at 0 K. Springs kept the hot anions from pairing. So fast a quench leaves more disorder than a real glass has, and the composition may really crystallise or unmix.", "cells": 6, "density": {"method": "The volume that VASP's r²SCAN+rVV10 gave after the learned potential's quench.", "known_error": "It was 4% from the measured density (root mean square) in 45 oxide glasses and dense films.", "g_per_cm3": 2.92}, "thermal_conductivity": {"method": "Calculated by the harmonic theory of Allen and Feldman, in r²SCAN+rVV10 without spin, by our plane-wave PAW DFT code. That relaxed each cell's atoms again at its volume, to 0.003 eV/Å, and found its force constants by perturbation theory, at 500 eV and Γ. They were interpolated to 4×4×4 wavevectors, with the long-ranged forces of the Born charges. A mode's diffusivity sums its couplings to the others by the heat flux, and we gave that sum's delta function a Gaussian's standard deviation of 1.6 to 1.7 meV, which is four spacings of the lower half of the modes. The modes have Bose–Einstein statistics, and the structure is frozen at every temperature. Anharmonicity, the long free paths of sound waves, any electrons' heat and a film's interfaces are left out.", "known_error": "It usually reads low, and it failed its check on films. For about 55 bulk oxide glasses at room temperature, it gave a median 0.8 of the measured value, and 0.65 to 1.1 for eight in ten. About a quarter of those were measured as diffusivities, which we multiplied by our own heat capacities. For 19 oxide and nitride films the median was 0.8 too, but that range was 0.5 to 1.6, and it predicted the changes between one laboratory's films no better than assuming none. In–Zn and In–Ga–Zn oxides read 0.45 to 0.75, and no oxide of Hf or Zr could be checked. Other temperatures are nearly unchecked, and the cold values can be much lower still, as Si₃N₄'s was at 100 K.", "numerical_tests": "In tests on three to fourteen oxide cells each, other k-points, a higher cutoff or HSE06 moved the value at 300 K by under 2%. Twice the atoms moved Al₂O₃'s by 2%, and SiO₂'s by −1 ± 8%. VASP's force constants, with our own sum, agreed within 3% in two cells.", "cautions": ["Some of these results are doubtful; see the notes after them."], "at_300_k_w_per_m_k": 1.27, "its_standard_error_over_the_cells": 0.02, "by_cell_at_300_k_w_per_m_k": {"1": 1.27, "2": 1.27, "3": 1.28, "4": 1.18, "5": 1.31, "6": 1.29}, "thermal_diffusivity_at_300_k_mm2_per_s": 0.596, "by_temperature_w_per_m_k": {"100 K": 0.497, "150 K": 0.779, "200 K": 0.991, "250 K": 1.15, "300 K": 1.27, "400 K": 1.43, "500 K": 1.52, "600 K": 1.58}, "notes_on_the_results": {"cautions": ["In cells 1, 2, 4, 5 and 6, halving or doubling the Gaussian changes the value at 100 K by 11 to 15%."]}}, "minimum_thermal_conductivity": {"method": "Cahill and Pohl's formula, for comparison, with the speeds of sound from Voigt's averages of VASP's r²SCAN+rVV10 elastic constants. For those a learned potential proposed how the ions follow a strain.", "known_error": "For about 75 oxides and nitrides, the value at 300 K was a median 1.0 times the measured one, and 0.7 to 1.6 for eight in ten. Such cells' Young's moduli average about a fifth under the measured ones, so the speeds are probably a tenth low.", "longitudinal_and_transverse_speeds_km_per_s": [8.54, 4.82], "at_300_k_w_per_m_k": 1.4, "at_high_temperature_w_per_m_k": 2.0}, "thermodynamics": {"method": "Our harmonic sums over the same r²SCAN+rVV10 modes of our DFT code, at constant volume.", "known_error": "They weren't checked against measurements. They leave out anharmonicity, expansion, the glass transition and the configurational entropy.", "heat_capacity_j_per_g_k": {"100 K": 0.2, "150 K": 0.359, "200 K": 0.502, "250 K": 0.625, "300 K": 0.727, "400 K": 0.879, "500 K": 0.977, "600 K": 1.04}, "vibrational_entropy_at_300_k_j_per_k_and_mole_of_atoms": 11.7, "zero_point_energy_mev_per_atom": 103.0}, "vibrations": {"method": "Our sums over the same harmonic r²SCAN+rVV10 modes and Allen–Feldman diffusivities of our DFT code, with the cells pooled. A participation ratio is 1 where all atoms share a mode's energy equally.", "known_error": "They weren't checked against measurements. In four cells of various glasses, VASP's wavenumbers agreed within about 5 cm⁻¹ (root mean square). So small a cell describes the lowest band poorly, and overstates a localised mode's participation ratio.", "columns": ["per cent of the modes", "their mean diffusivity in mm²/s", "per cent of the conductivity at 300 K", "their mean participation ratio at Γ", "per cent of the infrared intensity at Γ, by the Born charges of every cell"], "by_wavenumber_per_cm": {"0 to 100": [1.6, 1.843, 8.5, 0.34, 0.1], "100 to 200": [9.4, 0.86, 22.0, 0.47, 1.0], "200 to 300": [13.1, 0.708, 23.4, 0.46, 2.3], "300 to 400": [13.6, 0.615, 19.0, 0.48, 4.7], "400 to 500": [11.7, 0.498, 11.5, 0.47, 7.8], "500 to 600": [9.1, 0.427, 6.4, 0.4, 7.2], "600 to 700": [8.7, 0.336, 4.0, 0.37, 9.4], "700 to 800": [8.2, 0.223, 2.0, 0.28, 14.5], "800 to 900": [8.1, 0.209, 1.4, 0.21, 19.6], "900 to 1000": [6.6, 0.216, 0.9, 0.17, 14.5], "1000 to 1100": [6.0, 0.238, 0.7, 0.14, 13.0], "1100 to 1200": [3.3, 0.23, 0.3, 0.1, 4.8], "1200 to 1300": [0.7, 0.091, 0.0, 0.03, 1.1]}}, "dielectric_response": {"method": "Perturbation theory in r²SCAN+rVV10 by our DFT code, on a shifted 2×2×2 mesh, with the ions' part from the harmonic modes at Γ. One soft mode can dominate that part in a cell, so these are medians over every cell.", "known_error": "These weren't themselves checked against measurements. In 356 oxide cells both constants were a median 2% above those of a method in VASP, whose static constant erred by about 25% against measured oxides. That one was 1.6 to 1.8 times too high for five of nine films with much La or Zr, and only 0.4 to 0.6 of the four highest measured constants, those of Nb₂O₅, SrTa₂O₆, LaLuO₃ and a bismuth borate.", "electronic_dielectric_constant": 3.36, "static_dielectric_constant": 8.02, "mean_born_charges_e": {"Al": 2.78, "N": -2.28, "O": -1.94, "Si": 3.2}}, "run_times": ["r²SCAN+rVV10 relaxation, perturbation theory with a field and Allen–Feldman sums in our DFT code, 6 runs (98 to 103 atoms): 316 to 365 s each on 16 vCPUs (AMD EPYC)."]}